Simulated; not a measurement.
{"formula": "Cr2Te2BrCl", "space_group": "Pmm2", "property": "band gap", "method": {"name": "HSE06, without phonons or spin–orbit coupling", "program": "dft", "known_error": "In our tests HSE06 left no gap in two magnets that are measured to have one of about 1 eV or more."}, "notes": ["The calculation keeps the crystal's symmetry, so it could miss a gap that needs orbitals or charges to order, or atoms to pair.", "The remaining notes are on the crystal's structure and ground state.", "Without a U, r²SCAN+rVV10 can turn an insulating oxide or halide with moments into a metal.", "r²SCAN+rVV10 can give a metal moments that are too large, or that the real one lacks, and can choose the wrong order.", "r²SCAN's large moments on Cr made several metals' volumes over 5% too large in our tests."], "caution": "The crystal's structure or ground state is in some doubt; see the notes after the results.", "values": {"band_gap_eV": 0.0}, "structure": {"cell": {"a": 3.685, "b": 5.474, "c": 7.568}, "sites": [["Cr", "1a", 0, 0, 0], ["Cr", "1d", 0.5, 0.5, 0.317], ["Te", "1b", 0, 0.5, 0.0554], ["Te", "1c", 0.5, 0, 0.2635], ["Br", "1b", 0, 0.5, 0.5447], ["Cl", "1c", 0.5, 0, 0.7955]], "relaxed_in": "r²SCAN+rVV10", "starting_structure": "a calculated one, made by putting other elements into a structure from the Materials Project or the Crystallography Open Database and relaxing it with the learned potential PET-OMat"}, "ground_state": {"method": "r²SCAN+rVV10", "program": "dft", "energy_above_hull_meV_per_atom": 36, "band_gap_eV": 0.0, "band_gap_with_spin_orbit_eV": 0.0, "magnetic_order": "ferromagnetic", "kind_of_order_is_decided_in_this_method": false}, "notes_on_the_results": {"notes": ["It isn't counted as a half-metal in HSE06: the majority spin has a gap of 0.26 eV, but the Fermi level lies at or beyond its upper edge.", "The remaining notes are on the crystal's structure and ground state.", "The crystal's relaxation moved far from the starting structure.", "The magnetic order is undecided, since the lowest states are too close to rank with confidence."]}, "run_times": {"this_property": ["HSE06 single point with band energies, 2 runs (6 atoms, 108 k-points, bands at 5 k-points, spin-polarised): 39 to 72 s each on 16 vCPUs (AMD EPYC).", "PBEsol+U single point, 2 runs (6 atoms, 16 k-points, spin-polarised): 7 s each on 4 vCPUs (AMD EPYC).", "PBEsol+U search for the lowest filling of the orbitals (6 atoms, 16 k-points, spin-polarised, light settings): 10 s on 4 vCPUs (Intel Xeon).", "Together these used 31 vCPU-minutes."]}}